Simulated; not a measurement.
{"fragment": "Ni(CH2CHCH2)2", "formula": "NiC6H10", "covered_by": "Al*, 12 in the cell, or 12.8 a nm²", "face": "NiAl(110)", "about": "Part of a network of reactions for the thermal atomic layer deposition of NiAl on itself. The slab was cut from the crystal at rev-vdW-DF2's lattice (a = 2.881 Å), and is 6.2 Å thick, with its lowest 50% of atoms held and Al and Ni outermost. In rev-vdW-DF2 it had the lowest surface energy of 8 endings of 5 low-index faces that aren't polar, each in its smallest cell, at chemical potentials midway between those of the film's equilibria with its two neighbouring solids. In rev-vdW-DF2's tests of this slab with Cl, CO and an adatom, a finer k-mesh than the energies' moved an energy of adsorption by up to 0.02 eV (1.2%), a wider cell (where the site was the same) by 0.01 eV (1.1%), and more held layers by 0.04 eV (2.9%), where the percentages are of those energies' mean size.", "method": "Plane-wave PAW DFT in our DFT code. rev-vdW-DF2 made the structures and vibrations, from starts that learned potentials proposed, and r²SCAN+rVV10, optB88-vdW and RPBE are single points on those structures. optB88-vdW is close kin to rev-vdW-DF2, so their agreement shows little. RPBE has no dispersion, so it binds large fragments too weakly, to the slab and to each other. A star marks what is adsorbed. Energies are electronic, with no zero-point energy unless they say so. PET-MAD ran with D3 dispersion. The slab is Al32Ni32, with its lowest 32 atoms held, in a cell of 0.94 nm² by 27.5 Å, with a dipole correction. Its k-mesh is 2×2 shifted for structures and 3×3 for energies, which are extrapolated from a Gaussian smearing of 0.2 eV. Each energy had a search for lower electronic states. rev-vdW-DF2's also tested for a magnet, and the other methods have spin only where it found one. In a bond or a structure the slab's atoms are marked (s) and the layer's (l), and z is from the slab's highest atom under the layer alone. Atoms count as bonded within 1.22 times the sum of their covalent radii plus 0.1 Å, and hollows of different stacking aren't told apart. Wavenumbers are with the slab held still, so by the reduced mass the stretch of a bond to one of its atoms is too low, by up to about half where that atom is much the lighter. The layer is held still too, so the stretch of a heavy atom's bond to one of its light atoms can be several times too low. The layer serves as the surface. Its atoms stay near their places in the lowest arrangement found in which all touch the slab, and none of the slab's moves by over about 1.8 Å. Each energy is taken against that layer alone. Whatever the equation names is added to the whole layer. Whether such a layer would form, or last at a process's temperature, isn't tested here.", "the_layer_alone_in_rev-vdW-DF2": {"copies_by_their_bonds": {"Al to 2 Al and 2 Ni": 8, "Al to 2 Al": 4}, "contacts_of_bonding_length_between_copies": {"Al–Al": 24}}, "known_errors": ["Against 9 binding energies of H, O and small molecules on Ru, Rh and Ir, derived from measurements, the mean absolute error was 0.33 eV (29% of the mean size) in rev-vdW-DF2, 0.49 (43%) in r²SCAN+rVV10, 0.33 (29%) in optB88-vdW and 0.29 (25%) in RPBE. In rev-vdW-DF2, all of them were too strong. RPBE's error is mostly that of NH₃ and two alkanes, which it binds too weakly or not at all. In rev-vdW-DF2, 7 differences between them of over 0.2 eV (0.61 on average) were 25% off, and 100% had the right sign. So rev-vdW-DF2 missed our pass mark (0.2 eV and 25%, with differences under 50% off and 85% right in sign). Trends between faces are barely tested. No measured case had a halogen, a precursor or a large ligand, or was on Mo or a compound.", "In all 26 whole reactions that were checked against tabulated enthalpies (of metal halides, carbonyls and RuO₄), all four methods put the way from the gaseous precursor to the film too far uphill, by a mean 1.6 to 1.9 eV a molecule (47% to 57% of the mean size). Their spread doesn't show this error, and how it's shared among the steps is unknown.", "That check is of clean faces. Among spectators only two values were checked, water's binding among O on Ru and CO's barrier to burning among O on Rh (with 0.44 of a layer, against the measured 0.5), and the mean absolute error was 0.18 eV (20% of the mean size) in rev-vdW-DF2, 0.33 (37%) in r²SCAN+rVV10, 0.18 (21%) in optB88-vdW and 0.27 (30%) in RPBE. These are too few for a pass.", "A lower arrangement may exist. A fragment that is no step's reactant has seldom had such a start.", "Of 161 random states and tops on covered faces, a search twice as long from another seed found one lower by over 0.1 eV for 29 (18%), by 1.12 eV at most, and only a higher one for 25. It found one for 1 of the 2 that had none.", "In 14 random cases with no spin in the narrower cells, VASP's r²SCAN+rVV10 gave the saddles' heights over their two ends within 0.008 eV of this program's on average (1.0% of their mean size), and 0.04 eV at worst."], "search": "The learned potential PET-MAD relaxed 112 starts, and then 96 changes to the lowest. The starts brought the free molecule down onto the layer, and as that could bond its centre to the surface, 72 more were docked. Another learned potential relaxed the lowest again, with more starts. DFT relaxed 5 of the proposed structures.", "reaction": "Ni(CH2CHCH2)2(g) → Ni(CH2CHCH2)2*", "its_energy_eV": {"covered": {"rev-vdW-DF2": -1.99, "r²SCAN+rVV10": -2.05, "optB88-vdW": -2.09, "RPBE": -0.84, "range": "1.25 eV, 72% of their mean size (0.10 eV without RPBE)", "signs": "agree"}, "clean": {"rev-vdW-DF2": -0.97, "r²SCAN+rVV10": -1.1, "optB88-vdW": -0.99, "RPBE": 0.56}}, "rise_from_the_clean_face_eV": {"rev-vdW-DF2": -1.03, "r²SCAN+rVV10": -0.95, "optB88-vdW": -1.1, "RPBE": -1.4, "range": "0.45 eV, 40% of their mean size (0.15 eV without RPBE)", "signs": "agree"}, "in_rev-vdW-DF2": {"bonded": "Ni to 4 Al; C to 1 Al (×2)", "bonded_on_the_clean_face": "Ni to 2 Al and 2 Ni; C to 1 Al (×2)", "bonds_to_the_slab_Å": {"Ni1–Al(l)": [2.36, 2.43, 2.44, 2.47], "C5–Al(l)": [2.52], "C7–Al(l)": [2.08]}, "own_bonds_Å": {"Ni1–C2": 2.32, "C2–C5": 1.38, "C5–C7": 1.45, "Ni1–C10": 2.18, "Ni1–C13": 2.05, "C10–C13": 1.42, "Ni1–C15": 2.15, "C13–C15": 1.41}, "bader_charge_e": -2.42, "bader_charges_e": {"Ni1": -1.41, "C2": -0.13, "C5": -0.08, "C7": -0.52, "C10": -0.27, "C13": -0.09, "C15": -0.17}, "work_function_eV": {"the_layer_alone": 4.4, "with_it": 3.91}, "structure_Å": "Ni1 0.00 0.00 3.97; C2 -1.20 -1.14 5.60; H3 -0.97 -2.18 5.36; H4 -0.72 -0.73 6.49; C5 -2.37 -0.59 5.11; H6 -2.93 -1.20 4.39; C7 -2.90 0.75 5.31; H8 -2.52 1.30 6.18; H9 -3.99 0.83 5.20; C10 1.77 -0.48 5.15; H11 2.77 -0.82 4.85; H12 1.33 -1.07 5.96; C13 1.52 0.91 5.01; H14 2.23 1.47 4.39; C15 0.33 1.58 5.39; H16 -0.24 1.26 6.26; H17 0.26 2.64 5.14; Al(l) -1.99 1.35 3.54; Al(l) 1.55 -1.28 2.72; Al(l) 0.55 1.26 1.96; Al(l) -1.14 -1.00 2.02"}, "notes": ["Ni(CH2CHCH2)2* is bound differently on the clean face (Ni to 2 Al and 2 Ni; C to 1 Al (×2)), so the two faces' values are of unlike states."], "doubts": ["Some of these results are doubtful; see the notes after them."], "notes_on_the_results": {"doubts": ["Ni(CH2CHCH2)2* moves an atom of the slab or the layer by 1.01 Å, so it doesn't simply lie on the face as that was cut."]}, "run_times": ["a search for a fragment's layers with the learned potential PET-MAD (84 atoms): 852 s on 16 vCPUs (AMD EPYC).", "anneals by molecular dynamics, and relaxations with a learned potential, and not DFT (76 atoms): 113 s on one shared H100.", "relaxations with a learned potential, and not DFT, 2 runs (76 to 93 atoms): 1 to 10 s each on one shared H100.", "rev-vdW-DF2 relaxation of a slab in our DFT code, 10 runs (76 to 93 atoms): 21 to 294 s each on 16 vCPUs (AMD EPYC, Intel Xeon).", "rev-vdW-DF2 single point on a slab in our DFT code, with a search for lower electronic states, 5 runs (76 to 93 atoms): 25 to 753 s each on 16 vCPUs (AMD EPYC, Intel Xeon).", "a search for a fragment's poses with the learned potential PET-MAD (93 atoms): 2,129 s on 16 vCPUs (Intel Xeon).", "r²SCAN+rVV10 single point on a slab in our DFT code, with a search for lower electronic states, 2 runs (76 to 93 atoms): 127 to 147 s each on 16 vCPUs (AMD EPYC, Intel Xeon).", "optB88-vdW single point on a slab in our DFT code, with a search for lower electronic states, 2 runs (76 to 93 atoms): 31 to 50 s each on 16 vCPUs (AMD EPYC).", "RPBE single point on a slab in our DFT code, with a search for lower electronic states, 2 runs (76 to 93 atoms): 27 to 68 s each on 16 vCPUs (AMD EPYC, Intel Xeon).", "rev-vdW-DF2 force constants of an adsorbate by finite differences in our DFT code, 3 runs (93 atoms): 362 to 815 s each on 16 vCPUs (AMD EPYC, Intel Xeon)."]}